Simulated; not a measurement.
{"formula": "Sc4Ru2CuIn", "space_group": "R-3m", "property": "Mössbauer parameters", "of": {"nucleus": "99Ru"}, "method": {"name": "r²SCAN", "program": "dft", "known_error": "In our tests its isomer shifts missed 11 measured ones by 0.06 mm/s on average, of a range of 1.9."}, "notes": ["The parameters are for atoms at rest. Velocities are for the γ ray of 89.4 keV. The coupling is eQVzz, for the excited level's tabulated quadrupole moment Q of +231 mb (Stone, IAEA, INDC(NDS)-0833, 2021).", "The isomer shift is against Ru metal, from the density at the nucleus by a straight line that is fitted to the measured shifts of 11 sites. Four of those are complex ions, which we calculated in salts of our own choice. We haven't compared this nucleus's calculated couplings with measured ones.", "Spin–orbit coupling is left out, which can move the gradients at and beside In. In our tests it moved some heavy elements' by next to nothing, and Bi's in Bi₂Se₃ by over half."], "values": {"sites": {"Ru": {"isomer_shift_mm_per_s": 0.05, "quadrupole_coupling_mm_per_s": -0.01, "Vzz_1e21_V_per_m2": -0.084, "asymmetry": 0, "Vzz_axis": "along c (towards a neighbouring Sc)"}}}, "structure": {"cell": {"a": 4.649, "c": 22.816}, "sites": [["Sc", "6c", 0, 0, 0.1187], ["Sc", "6c", 0, 0, 0.37], ["Ru", "6c", 0, 0, 0.249], ["Cu", "3a", 0, 0, 0], ["In", "3b", 0, 0, 0.5]], "relaxed_in": "r²SCAN", "starting_structure": "a calculated one from the Alexandria database"}, "ground_state": {"method": "r²SCAN", "program": "dft", "energy_above_hull_meV_per_atom": 85, "magnetic_order": "none"}, "notes_on_the_results": {"notes": ["By Löwdin's projections, Ru's d orbitals hold 7.58 electrons, and dxy + dx²−y² − (dxz + dyz)/2 − dz² is +0.01, with z along the axis of Vzz. These counts move charge from anions to cations, so they compare only between sites with like neighbours, and to about 0.03 electron. A positive imbalance makes Vzz more positive, but uneven p orbitals, which aren't counted, often outweigh it."]}, "run_times": {"this_property": ["r²SCAN single point with electric field gradients (8 atoms, 2,916 k-points): 31 s on 16 vCPUs (Intel Xeon).", "r²SCAN single point with electric field gradients (8 atoms, 1,372 k-points): 57 s on 4 vCPUs (Intel Xeon).", "r²SCAN single point (8 atoms, 784 k-points): 38 s on 4 vCPUs (Intel Xeon).", "Together these used 15 vCPU-minutes."]}}